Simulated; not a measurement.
{"series": "Li in the voids of amorphous compounds that are half Ta", "what_changes": "the other half", "about": "These values are gathered from the members' own records, and the series may have further members that aren't given here. A pair of members is compared in the methods that have both. The methods disagree on it if two put it in opposite orders, each by more than any stated margin, and it's otherwise too close to tell if one is within that margin. Signs are counted likewise. A percentage is null where the mean size is within the margin. Agreement between methods doesn't show that they're right.", "quantities": [{"quantity": "the mean solution energy of an extra atom that was put into a void, against its element, in eV", "methods_and_checks": ["Plane-wave PAW DFT, on paths that a learned potential proposed, in cells of 100 to 120 atoms that learned potentials quenched. The other methods are single points on them, and PBEsol's and RPBE's are scaled to their own volumes. This missed its check. It rests on three loose measurements of Cu's activation energy, with a mark of 25% on average. The last probably includes the energy of solution, and our mean top over the element is 58% under it. We found no value that we could use for amorphous Ta–N, Ta–Si–N, Ti–Si–N, W–N or a carbide. In 32 scored cases in metallic glasses the same barrier was on average 53% off, and too low in all. So these single hops' barriers and rates shouldn't be taken for those of long-range diffusion. No solution energy was checked. Sites differ, so in nitrides and carbides a case's mean solution energy has a standard error of about 0.24 eV (34% of its typical size), and its mean barrier one of 0.23 eV (18%). In other hosts those are 0.16 eV (26%) and 0.18 eV (16%)."], "members": [{"member": "amorphous TaC", "note": "Its record has doubts on 2 of 6 places.", "PBEsol": -1.16, "RPBE": -0.87}, {"member": "amorphous Ta₅₀C₂₅N₂₅", "note": "Its record has doubts on 2 of 6 places.", "PBEsol": -0.69, "RPBE": -0.44}, {"member": "amorphous TaN", "note": "Its record has doubts on 5 of 6 places.", "r²SCAN": -0.72, "PBEsol": -0.81, "RPBE": -0.56}, {"member": "amorphous Ta₅₀N₃₂O₁₈", "note": "Its record has doubts on 2 of 5 places.", "PBEsol": -1.36, "RPBE": -1.08}]}, {"quantity": "the mean barrier of the lowest single hop that was found from where it came to rest, in eV", "methods_and_checks": ["Plane-wave PAW DFT, on paths that a learned potential proposed, in cells of 100 to 120 atoms that learned potentials quenched. The other methods are single points on them, and PBEsol's and RPBE's are scaled to their own volumes. This missed its check. It rests on three loose measurements of Cu's activation energy, with a mark of 25% on average. The last probably includes the energy of solution, and our mean top over the element is 58% under it. We found no value that we could use for amorphous Ta–N, Ta–Si–N, Ti–Si–N, W–N or a carbide. In 32 scored cases in metallic glasses the same barrier was on average 53% off, and too low in all. So these single hops' barriers and rates shouldn't be taken for those of long-range diffusion. No solution energy was checked. Sites differ, so in nitrides and carbides a case's mean solution energy has a standard error of about 0.24 eV (34% of its typical size), and its mean barrier one of 0.23 eV (18%). In other hosts those are 0.16 eV (26%) and 0.18 eV (16%)."], "members": [{"member": "amorphous TaC", "note": "Its record has doubts on 2 of 6 places.", "r²SCAN": 1.66, "PBEsol": 1.74, "RPBE": 1.6}, {"member": "amorphous Ta₅₀C₂₅N₂₅", "note": "Its record has doubts on 2 of 6 places.", "r²SCAN": 1.69, "PBEsol": 1.64, "RPBE": 1.57}, {"member": "amorphous TaN", "note": "Its record has doubts on 5 of 6 places.", "PBEsol": 1.48, "RPBE": 1.38}, {"member": "amorphous Ta₅₀N₃₂O₁₈", "note": "Its record has doubts on 2 of 5 places.", "r²SCAN": 1.56, "PBEsol": 1.48, "RPBE": 1.34}]}, {"quantity": "the mean energy at that hop's top, against the guest's element, in eV", "methods_and_checks": ["Plane-wave PAW DFT, on paths that a learned potential proposed, in cells of 100 to 120 atoms that learned potentials quenched. The other methods are single points on them, and PBEsol's and RPBE's are scaled to their own volumes. This missed its check. It rests on three loose measurements of Cu's activation energy, with a mark of 25% on average. The last probably includes the energy of solution, and our mean top over the element is 58% under it. We found no value that we could use for amorphous Ta–N, Ta–Si–N, Ti–Si–N, W–N or a carbide. In 32 scored cases in metallic glasses the same barrier was on average 53% off, and too low in all. So these single hops' barriers and rates shouldn't be taken for those of long-range diffusion. No solution energy was checked. Sites differ, so in nitrides and carbides a case's mean solution energy has a standard error of about 0.24 eV (34% of its typical size), and its mean barrier one of 0.23 eV (18%). In other hosts those are 0.16 eV (26%) and 0.18 eV (16%)."], "members": [{"member": "amorphous TaC", "note": "Its record has doubts on 2 of 6 places.", "r²SCAN": 0.68, "PBEsol": 0.58, "RPBE": 0.73}, {"member": "amorphous Ta₅₀C₂₅N₂₅", "note": "Its record has doubts on 2 of 6 places.", "r²SCAN": 1.16, "PBEsol": 0.94, "RPBE": 1.13}, {"member": "amorphous TaN", "note": "Its record has doubts on 5 of 6 places.", "PBEsol": 0.67, "RPBE": 0.81}, {"member": "amorphous Ta₅₀N₃₂O₁₈", "note": "Its record has doubts on 2 of 5 places.", "r²SCAN": 0.19, "PBEsol": 0.12, "RPBE": 0.26}]}]}